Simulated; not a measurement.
{"material": "amorphous Zn₆₁Sn₁₉In₁₁Ga₉ oxide", "family": "amorphous oxide semiconductors", "design": {"base": "Zn", "second": "In", "second_percent": 11, "third": "Ga", "third_percent": 9, "fourth": "Sn", "fourth_percent": 19}, "nominal_atomic_percent": {"Ga": 3.93, "In": 4.8, "O": 56.33, "Sn": 8.3, "Zn": 26.64}, "method": "One cell of this glass, which learned potentials quenched from the melt and DFT then relaxed. One cell's values scatter about the glass's. Springs kept the hot anions from pairing. So fast a quench leaves more disorder than a real glass has, and the composition may really crystallise or unmix. VASP then calculated the cells in r²SCAN+rVV10 at one k-point, without spin. A cell counts as relaxed if no force is over 0.15 eV/Å. A learned potential proposes how the ions follow a strain or a field, and directions in which it slides are pinned. That can leave one cell's modulus a fifth too high. The moduli are Voigt's averages, an upper bound. Neighbours are counted within 1.32 times the cation's usual distance to its three nearest anions, and their means are over the cations. The mean bond length averages each kind of bond's median. The formation energy is from the elements' crystals and molecules, whose runs had their own cutoff and k-meshes, with no correction. The electrons' responses are plain r²SCAN's. ε∞ is from our DFT code, by perturbation theory on a 3×3×3 mesh, with the cells as VASP had relaxed them. The ions' part of κ is VASP's, with Born charges from a finite field at one k-point. The spectrum is VASP's, of independent electrons on a 3×3×3 mesh, with the empty bands raised by HSE06's shift. Tauc's line is fitted where α is 30,000 to 200,000 per cm, and no gap is given where it ends well below the cells' lowest transitions. The index is at 633 nm, from our DFT code's ε∞, with that spectrum's dispersion.", "check_against_measurements": {"summary": "Against measurements on dense films and bulk glasses of oxides and oxynitrides, this method's mean error, and its root-mean-square error in a change, were: density 1% low and 5% (45 cases); Young's modulus 18% low and 21% (29 cases); index 1% high and 3% (34 cases); dielectric constant κ 3% low and 37% (76 cases); Tauc gap 13% low and 23% (31 cases, and 1 with no value). Over amorphous materials of all sorts, they were 1% high and 2% for 50 bond lengths, and 1% high and 13% for 53 coordination numbers. No formation energy or thermal conductivity was compared. Those cases had ε∞ from VASP's finite field at one k-point, so the index and κ with our DFT code's ε∞ haven't been compared with measurements.", "properties": {"density": {"bar": "met", "least_change_taken_as_resolved": "12%"}, "Young's modulus": {"bar": "missed, with an error in a change of 21% (23% among films), against a bar of 11% and 64% for predicting no change", "least_change_taken_as_resolved": "26%"}, "refractive index": {"bar": "missed, with an error in a change of 4.1% among films, against a bar of 3.5% and 19% for predicting no change", "least_change_taken_as_resolved": "7%"}, "dielectric constant κ": {"bar": "missed, with an error in a change of 37% (45% among films), against a bar of 15% and 90% for predicting no change", "least_change_taken_as_resolved": "57%"}, "mean bond length": {"bar": "missed, with an error in a change of 2.7% among films, against a bar of 2% and 22% for predicting no change", "least_change_taken_as_resolved": "4%"}, "mean coordination number": {"bar": "missed, with an error in a change of 13% (15% among films), against a bar of 10% and 69% for predicting no change", "least_change_taken_as_resolved": "17%"}}}, "atoms_in_the_cell": {"Ga": 4, "In": 4, "O": 57, "Sn": 9, "Zn": 27}, "density_g_per_cm3": 5.704, "youngs_modulus_gpa": 90.611, "mean_coordination": 4.545, "mean_bond_length_angstrom": 2.006, "formation_energy_ev_per_atom": -1.651, "static_dielectric_constant": 12.25, "refractive_index": 2.065, "bulk_modulus_gpa": 86.739, "shear_modulus_gpa": 34.17, "electronic_dielectric_constant": 4.037, "hse06_gap_between_levels_at_gamma_ev": 2.503, "failures": [], "structure_from_the_learned_potential": {"cubic_cell_side_angstrom": 10.98, "positions_angstrom": {"Ga": [[5.601, 2.097, 8.854], [3.422, 8.864, 5.155], [10.902, 10.115, 2.905], [3.145, 3.215, 3.556]], "In": [[4.69, 7.314, 7.911], [6.659, 3.008, 3.368], [4.969, 1.418, 1.077], [10.29, 2.175, 4.626]], "O": [[5.005, 10.502, 2.145], [0.805, 6.647, 0.087], [5.856, 6.725, 9.711], [8.898, 7.395, 9.305], [9.97, 8.708, 6.39], [9.823, 10.768, 1.535], [2.47, 9.797, 8.775], [10.762, 4.861, 2.579], [10.505, 8.354, 3.067], [1.863, 4.014, 10.69], [1.707, 2.103, 3.242], [1.343, 2.165, 8.414], [7.574, 9.787, 3.171], [5.451, 3.29, 10.34], [10.717, 0.172, 4.428], [8.423, 0.559, 10.001], [7.887, 9.786, 7.684], [4.755, 10.118, 5.377], [2.457, 4.935, 3.138], [3.725, 3.038, 5.312], [5.298, 5.69, 4.349], [2.432, 0.938, 6.252], [0.717, 7.431, 8.382], [3.598, 8.13, 3.492], [0.264, 9.225, 10.951], [2.104, 4.809, 7.504], [7.777, 4.942, 10.259], [0.364, 6.268, 5.643], [1.719, 10.518, 2.563], [0.244, 1.62, 0.041], [3.116, 1.057, 0.193], [7.232, 4.597, 2.118], [7.926, 6.507, 4.107], [7.319, 9.015, 10.952], [5.955, 0.891, 7.317], [5.938, 7.274, 1.355], [6.97, 1.828, 1.462], [6.626, 7.778, 6.482], [5.53, 0.558, 10.04], [7.134, 3.065, 8.121], [10.373, 4.519, 8.783], [8.844, 6.926, 1.311], [8.444, 5.804, 6.989], [3.242, 6.887, 9.523], [5.335, 9.294, 8.63], [6.188, 1.387, 4.733], [7.237, 3.829, 5.294], [1.675, 9.44, 5.376], [4.647, 2.871, 2.574], [3.163, 7.595, 6.474], [10.743, 10.67, 8.522], [8.693, 2.254, 3.419], [3.326, 8.884, 0.256], [5.454, 5.431, 7.347], [3.922, 2.558, 8.235], [0.596, 3.486, 5.604], [9.136, 1.467, 6.359]], "Sn": [[7.288, 2.109, 6.331], [6.734, 5.743, 5.771], [8.489, 7.798, 7.376], [7.537, 6.94, 10.811], [2.395, 2.961, 6.832], [1.751, 8.31, 9.941], [0.951, 7.949, 6.461], [7.013, 10.269, 9.474], [10.252, 10.936, 10.484]], "Zn": [[10.58, 7.787, 1.214], [3.272, 9.483, 2.11], [1.578, 1.256, 1.469], [6.347, 6.196, 2.841], [8.664, 8.206, 3.584], [8.963, 5.357, 2.59], [0.171, 4.907, 7.014], [9.618, 10.673, 6.976], [5.975, 10.615, 3.892], [0.739, 5.078, 4.2], [7.121, 3.532, 0.457], [0.22, 3.056, 9.757], [8.372, 0.725, 2.261], [6.012, 9.785, 6.817], [1.504, 0.243, 7.908], [8.455, 4.462, 8.476], [1.168, 4.947, 1.273], [4.427, 1.159, 5.868], [3.605, 6.278, 3.781], [5.855, 4.803, 9.147], [10.515, 6.313, 9.585], [1.708, 0.399, 4.499], [2.383, 5.213, 9.304], [4.515, 7.366, 0.034], [3.896, 10.389, 9.893], [2.823, 2.428, 9.862], [6.429, 9.203, 1.677]]}}, "structure_relaxed_by_dft": {"cubic_cell_side_angstrom": 10.929, "positions_angstrom": {"Ga": [[5.574, 2.094, 8.813], [3.413, 8.826, 5.106], [10.842, 10.046, 2.946], [3.106, 3.206, 3.539]], "In": [[4.668, 7.265, 7.865], [6.625, 3.005, 3.355], [4.941, 1.429, 1.05], [10.271, 2.196, 4.557]], "O": [[4.983, 10.474, 2.126], [0.814, 6.598, 0.097], [5.85, 6.689, 9.653], [8.853, 7.392, 9.27], [9.927, 8.666, 6.314], [9.782, 10.682, 1.541], [2.465, 9.717, 8.688], [10.692, 4.755, 2.572], [10.503, 8.265, 3.099], [1.852, 3.97, 10.664], [1.629, 2.116, 3.248], [1.321, 2.149, 8.376], [7.554, 9.735, 3.167], [5.428, 3.273, 10.325], [10.634, 0.157, 4.474], [8.373, 0.585, 9.962], [7.861, 9.763, 7.624], [4.731, 10.091, 5.339], [2.432, 4.931, 3.097], [3.714, 3.038, 5.289], [5.268, 5.616, 4.333], [2.425, 0.935, 6.231], [0.69, 7.387, 8.335], [3.613, 8.096, 3.439], [0.268, 9.173, 10.892], [2.086, 4.815, 7.458], [7.796, 4.927, 10.239], [0.322, 6.249, 5.598], [1.705, 10.483, 2.582], [0.206, 1.609, 0.052], [3.079, 1.022, 0.2], [7.184, 4.582, 2.106], [7.887, 6.46, 4.101], [7.301, 8.988, 10.891], [5.929, 0.886, 7.281], [5.91, 7.254, 1.343], [6.939, 1.808, 1.456], [6.589, 7.735, 6.442], [5.498, 0.558, 9.994], [7.112, 3.048, 8.098], [10.32, 4.499, 8.751], [8.806, 6.926, 1.348], [8.434, 5.785, 6.958], [3.229, 6.839, 9.468], [5.307, 9.239, 8.585], [6.179, 1.388, 4.711], [7.237, 3.809, 5.277], [1.663, 9.395, 5.328], [4.607, 2.835, 2.568], [3.156, 7.52, 6.4], [10.668, 10.595, 8.469], [8.664, 2.254, 3.378], [3.3, 8.849, 0.241], [5.435, 5.378, 7.311], [3.897, 2.586, 8.208], [0.602, 3.48, 5.589], [9.142, 1.509, 6.329]], "Sn": [[7.284, 2.095, 6.31], [6.714, 5.709, 5.743], [8.459, 7.781, 7.337], [7.511, 6.916, 10.78], [2.376, 2.964, 6.805], [1.742, 8.258, 9.88], [0.951, 7.907, 6.421], [6.981, 10.232, 9.41], [10.188, 10.868, 10.429]], "Zn": [[10.558, 7.754, 1.229], [3.25, 9.461, 2.08], [1.534, 1.252, 1.468], [6.303, 6.181, 2.83], [8.634, 8.147, 3.561], [8.92, 5.32, 2.58], [0.141, 4.893, 6.98], [9.628, 10.633, 6.84], [5.957, 10.574, 3.865], [0.723, 5.067, 4.179], [7.135, 3.5, 0.453], [0.195, 3.037, 9.72], [8.331, 0.709, 2.251], [5.985, 9.735, 6.769], [1.487, 0.232, 7.868], [8.406, 4.452, 8.44], [1.184, 4.918, 1.297], [4.412, 1.166, 5.833], [3.587, 6.252, 3.792], [5.806, 4.774, 9.128], [10.441, 6.277, 9.566], [1.704, 0.407, 4.495], [2.339, 5.171, 9.273], [4.497, 7.337, 0.02], [3.871, 10.341, 9.829], [2.784, 2.39, 9.823], [6.398, 9.181, 1.658]]}}, "run_times": ["r²SCAN response to a field in our DFT code, 4 runs (96 to 103 atoms): 27 to 35 s each on one H100."]}